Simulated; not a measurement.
{"title": "H• breaking the Ge–Ge back bond of (*Ge)(*Si)GeF₂, on Si₀.₅Ge₀.₅(100)-(2×1), with one F on each dimer atom (after 1 F₂), at site 5", "sort": "a radical's attack on a back bond", "process": "chemical etching, by neutral molecules or atoms in a vacuum, with no ions, light or solvent", "equation": "(*Ge)(*Si)GeF₂ + H(g) → (*Si)GeHF₂ + *Ge•", "notation": "A star marks an atom that is bound to the rest of the solid, a dot a dangling bond, and (g) one molecule or atom in the gas.", "surface": "Si₀.₅Ge₀.₅(100)-(2×1), with one F on each dimer atom. It was made from the H-ended face, with F in place of each H. The surface had already been through (*Ge)(*Si)(*SiF)GeF + F₂(g) → (*Ge)(*Si)GeF₂ + *SiF₂. Each earlier step gave the lowest such product that a search found, whatever its barrier.", "molecules": ["H, hydrogen atom"], "series": [{"series": "A radical breaks one of a surface atom's bonds (the surface: Si₀.₅Ge₀.₅(100)-(2×1), with one F on each dimer atom; the site: 5; the bond: to *Ge (a back bond); the atom's end groups: F₂; the atom's bonds to the solid: 2; the atom that the radical attacks: the reacting one; the earlier steps: 1 × F₂)", "what_changes": "the etchant", "here": "H"}, {"series": "A radical breaks one of a surface atom's bonds (the etchant: H; the surface: Si₀.₅Ge₀.₅(100)-(2×1), with one F on each dimer atom; the site: 5; the atom's end groups: F₂; the atom's bonds to the solid: 2; the atom that the radical attacks: the reacting one; the earlier steps: 1 × F₂; the kind of bond: one to the solid)", "what_changes": "the bond", "here": "to *Ge (a back bond)"}, {"series": "A radical breaks one of a surface atom's bonds (the etchant: H; the atom's end groups: F₂; the atom's bonds to the solid: 2; the atom that the radical attacks: the reacting one; the earlier steps: 1 × F₂; the kind of bond: one to the solid)", "what_changes": "the surface and its site, and where an atom has unlike bonds the one that breaks", "here": "Si₀.₅Ge₀.₅(100)-(2×1), with one F on each dimer atom; site 5; (*Ge)(*Si)GeF₂; bond to *Ge (a back bond)"}, {"series": "A radical breaks one of a surface atom's bonds (the etchant: H; the surface: Si₀.₅Ge₀.₅(100)-(2×1), with one F on each dimer atom; the site: 5; the atom's end groups at first: F; the atom that the radical attacks: the reacting one; the kind of bond: one to the solid; the earlier steps' gas: F₂)", "what_changes": "the number of earlier steps on that atom, and where an atom has unlike bonds the one that breaks", "here": "1, (*Ge)(*Si)GeF₂, bond to *Ge (a back bond)"}, {"series": "A radical breaks one of a surface atom's bonds (the etchant: H; the surface: Si₀.₅Ge₀.₅(100)-(2×1), with one X on each dimer atom; the site: atom 54, (*Ge)(*Si)GeX₂; the bond: to *Ge (a back bond); the atom's end groups: X₂; the atom's bonds to the solid: 2; the atom that the radical attacks: the reacting one; the earlier steps: 1 × X₂)", "what_changes": "the halogen X", "here": "F"}], "method": {"slab": "The slab was cut from the bulk crystal, with 7 atomic layers and an H-capped back. The lowest 2 layers and their H are held. For this record DFT relaxed all but the 32 held atoms of the slab's 82 (Ge₂₈Si₂₈H₁₆F₁₀), in a periodic cell of 11.07 by 11.07 Å at 90° (1.22 nm²) that is 25 Å high. The cell's sides and the held atoms' places were set beforehand, with our DFT code, another plane-wave PAW code.", "dft": "Plane-wave PAW DFT in VASP 6.6.1, with a cutoff of 500 eV, a 2×2 mesh of k-points shifted from Γ by 0.5 and 0.5 of a step, Gaussian smearing of 0.01 eV and a dipole correction. Each gas is one molecule in a box, at the same cutoff. The PAW datasets are VASP's F_GW_new, Ge_GW, Ge_d, H_GW and Si, whose projectors are applied in real space on slabs. Of an element's two, the one with the d shell as valence is for its atoms in the bonds that the search named, those that leave, those bound to N, O or F before the step, and a gas's. Structures were converged on r²SCAN+rVV10's own forces, to 0.03 eV/Å unless a doubt says otherwise, by our optimiser, in which a learned potential only chooses the next point. Each energy is then a single point from a fresh start, with its total moment held at a whole number. Where a closed shell on a slab had orbitals that polarise easily, or a narrow gap, a start with opposed moments was tried too, and a triplet if that won, if the gap was narrow or, in r²SCAN+rVV10, if one atom had filled and empty levels close together. A molecule with a small gap was tried at other total moments. Other methods began from r²SCAN+rVV10's moments, and on a slab kept an open shell's total. The lowest state is given, and that search can miss a lower one. The values in HSE06-D3(BJ), rev-vdW-DF2 and RPBE are such single points on r²SCAN+rVV10's structures, and not those methods' own minima or saddles. RPBE has no dispersion term, so can put a state that dispersion binds, as it does a large adsorbed molecule, far too high. Short launches in RPBE start each run, seed its spins, and print the charges of r²SCAN+rVV10's orbitals, which they then hold still. Their energies and forces, of which VASP can warn, aren't used. HSE06's exact exchange is on VASP's coarser grid (PRECFOCK = Fast), which by an estimate puts about 1% of such cases off by 0.02 to 0.05 eV, or over 10% of a small value.", "search": "Paths were searched with the potential PET-MAD (PET-MAD-S 1.6, learned from r²SCAN without spin), with D3(BJ) added. From 1 choice of reacting atoms it relaxed 116 poses with the bonds half made, tried to climb from 13 of them to saddles, and drove the bonds from 26 other starts, and found 3 paths, repeats included. The lowest paths, if any, were then tried in DFT. A lower path, or another reaction altogether, may exist. Any barrier between the gas and the path's start wasn't searched for in DFT. Beside those counts, a second search from 25 new starts, with another learned potential, offered DFT no further path. Paths that begin after some other reaction were refused. The lowest product was also sought by a second search, from new starts. Products with no other broken bond were also sought from every side of the bond. The searches for paths gave DFT none of this step. In a further try DFT led the etchant to the bond along 5 open lines, which PET-MAD had helped to choose. On a line, one of the etchant's atoms was held near points 0.2 Å apart while the rest relaxed roughly, and was then let go. Saddles were sought freely from the humps of any line that ended as asked. Of 5 starts, 3 gave the step's new bonds with no other change, and 2 took the etchant to another atom or bond. The path that is given came from that try.", "clusters": "A value “on a cluster” is the slab's in HSE06-D3(BJ), plus the named method's less HSE06-D3(BJ)'s on H13F2Ge4Si2, which is cut from each structure around the reacting atoms, with H on its 12 cut bonds. A gas is its own cluster. Those runs are PySCF's, all-electron and scalar-relativistic (X2C), with density fitting and no counterpoise correction. The functionals are in x2c-TZVPPall with added diffuse functions, and the VV10 and rVV10 terms are evaluated on densities that were converged without them. Whatever the cluster leaves out, such as most of a molecule's binding by dispersion, stays the hybrid's. As a test of the cut, the change from r²SCAN+rVV10 to HSE06-D3(BJ) in the reaction energy differs by 0.04 eV between cluster and slab, or 3% of that value. In six steps of deposition, ωB97M-V's values on a cluster lay a mean 0.07 eV (6%) from its values on the whole slab in our DFT code, mostly binding more, and 0.19 eV (25%) for one adsorption.", "zero_point_terms": "They are harmonic, from the vibrations of 9 atoms at and around the reacting bonds, with all the others held. DFT's are from central differences of 0.03 Å, which soften the turning of an X–H, so that a free H₂'s or HF's reads up to about 200i cm⁻¹. "}, "known_errors": ["For five abstractions of H from silanes and germane by H or Br atoms in the gas, whose measured activation energies are 0.03 to 0.22 eV, r²SCAN+rVV10 and HSE06-D3(BJ) gave no barrier, and CCSD(T) on r²SCAN+rVV10's paths was 67% too low, so all missed our mark. The highest step of one atom's removal didn't predict the measured activation energies of eight whole etches of Si and SiO₂, and missed our mark. Three of those, all by halogens or their atoms, had a stage for which no path to a stable product was found, and the other five were off by 0.8 eV on average (about 80%). These checks, and any counts of repeated searches, are from calculations in our DFT code, another code. The quickest 26 of 28 steps that were searched afresh in both codes had the same sort of outcome, though in one a search found only a part of the path. Their r²SCAN+rVV10 barriers and other energies differed by a mean 0.018 eV (under 2%), and by at most 0.05 eV but for two reaction energies (0.13 and 0.28 eV), whose searches probably found different products. The other 2 weren't compared.", "In a random 44 steps with a whole barrier, a harder search from another seed moved that by a mean 0.04 eV (3%), and lowered no highest saddle by over 0.05 eV, but in two it found only a barrier 0.3 or 0.5 eV (5 or 48%) higher. Of eight with a partial or stray path, it lowered one by 1.05 eV (75% of those barriers' mean). Of 11 with no barrier, it gave a saddle in one. ", "Energies are electronic ones, extrapolated to no smearing, with no zero-point, thermal or entropy terms and no spin–orbit coupling. They hold for this slab and coverage, and the slab's size wasn't varied for this case.", "A surface that earlier steps prepared may not be in its lowest form. "], "doubts": ["Semilocal DFT spreads an unpaired electron too widely, which usually lowers a radical's barriers, and can remove them.", "The alloy is one random arrangement, with each layer half Ge and every dimer Si–Ge, whereas Ge gathers at a real face."], "reacting_bonds": {"mechanism_searched": "The radical binds to the reacting Ge atom, and the bond parts. An attack on the bond's other atom is another step.", "site_and_mechanism": "directly", "bonds_to_form": ["Ge54–H83"], "bonds_to_break": ["Ge54–Ge46"]}, "outcome": "No barrier was found along this path. DFT followed it to the reacted state. It starts 0.09 eV below the reactants apart, with the gas's nearest atom 2.9 Å from one of the surface's. The etchant was led in along one line, and was let go 1.7 Å from the atom at which it was aimed. From any point to a later one the energy rose by no more than 0.04 eV. A free etchant may well be drawn to another atom first.", "values": [{"quantity": "barrier from the path's start to its end", "definition": "No saddle was found, in r²SCAN+rVV10. The other methods didn't test that.", "eV": {"r²SCAN+rVV10": 0.0}}, {"quantity": "reaction energy", "definition": "The energy of the path's end less that of the reactants apart. It's negative where the step releases energy. The product is the minimum in which this path ends, and may not be the lowest.", "eV": {"r²SCAN+rVV10": -1.07, "HSE06-D3(BJ)": -0.97, "rev-vdW-DF2": -1.17, "RPBE": -1.05, "ωB97M-V on a cluster": -1.05}, "agreement": "The slab's 3 methods with dispersion agree on the sign, and span 0.20 eV, or 19% of r²SCAN+rVV10's value. RPBE, without dispersion, has the same sign as r²SCAN+rVV10.", "zero_point_term_to_add_eV": {"r²SCAN+rVV10": 0.2}}, {"quantity": "reaction energy to the lowest product found", "definition": "The same equation's energy, to the lowest product of a separate search over sites and conformers, which a learned potential proposed and DFT relaxed. No path to that product was calculated. This case's series take this value. Its route or site: directly. In it Ge46 is bonded to Si53, Ge38 and Ge33; Ge54 is bonded to H83, F81, F78 and Si43; H83 is bonded to Ge54.", "eV": {"r²SCAN+rVV10": -1.34, "HSE06-D3(BJ)": -1.2, "rev-vdW-DF2": -1.44, "RPBE": -1.21}, "agreement": "The slab's 3 methods with dispersion agree on the sign, and span 0.24 eV, or 18% of r²SCAN+rVV10's value. RPBE, without dispersion, has the same sign as r²SCAN+rVV10."}], "states": {"about": "All of these are r²SCAN+rVV10's, unless a key names another method. An atom's number is its place in the cell, and a bonded neighbour is any atom within about 1.3 times the sum of the covalent radii, which at a saddle can be a mere contact. Energies count from the surface before the step, with any arriving gas far away. Stiff vibrations are the harmonic ones above 1300 cm⁻¹, of the atoms around the reacting bonds alone. An atom's moment is that within its Voronoi cell. A slab's gap and edges are those of the whole thin slab at its k-points, surface states and underside included, so they aren't the material's own. Those points omit Γ, so they can overstate even the slab's gap, and serve only to compare states. The dipole is the whole cell's, and is positive where its positive end is on top. Bader's charges are left out where their basins were doubtful, and on a slab with covalent bonds between like atoms, where their signs can mislead. Hirshfeld's are on another scale, and are usually several times smaller. ", "in_order": [{"state": "the surface before the step", "is": "a minimum", "lengths_Å": {"Ge54–Ge46": 2.43}, "bonded_neighbours_Å": {"Ge46": "Si53 2.37, Ge54 2.43, Ge38 2.44, Ge33 2.46", "Ge54": "F81 1.72, F78 1.78, Si43 2.40, Ge46 2.43"}, "hirshfeld_charges_e": {"Ge46": -0.01, "Ge54": 0.36}, "gap_eV": {"r²SCAN+rVV10": 1.49, "HSE06-D3(BJ)": 1.91}, "band_edges_from_the_vacuum_eV": {"r²SCAN+rVV10": {"highest_filled": -7.05, "lowest_empty": -5.56}, "HSE06-D3(BJ)": {"highest_filled": -7.39, "lowest_empty": -5.48}}, "dipole_e_Å": -1.42}, {"state": "the arriving gas", "is": "an atom of H", "bonded_neighbours_Å": {"H83": "none"}, "hirshfeld_charges_e": {"H83": 0.0}, "moments_muB": {"molecule": 1.0, "H83": 1.0}}, {"state": "the path's start", "is": "no minimum, but the outer end of the line along which the etchant was led", "energy_eV": -0.09, "lengths_Å": {"Ge54–H83": 3.39, "Ge54–Ge46": 2.42}}, {"state": "the path's end", "is": "a minimum", "energy_eV": -1.07, "lengths_Å": {"Ge54–H83": 1.52, "Ge54–Ge46": 3.5}, "stiff_vibrations_per_cm": [2134], "bonded_neighbours_Å": {"Ge46": "Si53 2.37, Ge38 2.42, Ge33 2.43", "Ge54": "H83 1.52, F81 1.73, F78 1.76, Si43 2.41", "H83": "Ge54 1.52"}, "hirshfeld_charges_e": {"Ge46": 0.0, "Ge54": 0.41, "H83": -0.03}, "moments_muB": {"cell": 1.0, "Ge46": 0.51}, "gap_eV": {"r²SCAN+rVV10": 0.59, "HSE06-D3(BJ)": 0.94}, "dipole_e_Å": -1.37}]}, "structures": {"about": "Positions in Å of the reacting groups and the atoms that hold them, with the vacuum along +z. The minima and saddles are r²SCAN+rVV10's. The slab is periodic in its plane, so two bonded atoms may be printed a cell apart.", "the path's start": "Ge33 2.72 5.46 12.60; Ge38 0.02 8.35 12.45; Si43 4.16 9.79 13.82; Ge46 1.26 6.89 13.96; Si53 -0.57 6.02 15.20; Ge54 2.94 8.20 15.12; F78 4.23 6.98 15.29; F81 2.72 8.57 16.79; H83 2.69 5.79 17.49", "the path's end": "Ge33 2.73 5.48 12.58; Ge38 0.00 8.36 12.41; Si43 4.15 9.75 13.91; Ge46 1.30 6.95 13.88; Si53 -0.50 6.08 15.16; Ge54 3.57 8.62 15.95; F78 5.21 7.99 16.15; F81 3.45 9.85 17.16; H83 2.65 7.49 16.39"}, "run_times": ["search for the lowest product with the learned potential PET-MAD and D3(BJ), 3 runs (82 to 83 atoms): 104 to 332 s each on 16 vCPUs (AMD EPYC, Intel Xeon).", "relaxations with the learned potential PET-MAD and D3(BJ) (82 atoms): 133 s on 8 vCPUs (AMD EPYC).", "search for the step's paths with the learned potential PET-MAD and D3(BJ), 2 runs (83 atoms): 331 to 5,037 s each on 16 vCPUs (AMD EPYC, Intel Xeon).", "starts for a second search with the learned potential PET-MAD and D3(BJ), 2 runs (83 atoms): 168 to 176 s each on 8 vCPUs (AMD EPYC, Intel Xeon).", "searches for saddles and their ends with a learned potential, and not DFT, 2 runs (83 atoms): 40 to 43 s each on one shared H100.", "search for open lines to the bond with the learned potential PET-MAD and D3(BJ) (83 atoms): 409 s on 16 vCPUs (AMD EPYC).", "first guesses at the step's saddles with the learned potential PET-MAD and D3(BJ) (83 atoms): 104 s on 16 vCPUs (Intel Xeon).", "relaxations with a learned potential, and not DFT (83 atoms): 25 s on one shared H100.", "checks of the proposed structures with the learned potential PET-MAD and D3(BJ) (83 atoms): 16 s on 8 vCPUs (Intel Xeon).", "search for an intact product with the learned potential PET-MAD and D3(BJ) (83 atoms): 271 s on 16 vCPUs (Intel Xeon).", "single points of a molecule or a capped cluster in HSE06-D3(BJ), ωB97M-V, r²SCAN+rVV10, in a triple-zeta basis, in PySCF, 2 runs (20 to 21 atoms): 128 to 320 s each on 16 vCPUs (AMD EPYC, Intel Xeon).", "single points of a molecule or a capped cluster in HSE06-D3(BJ), ωB97M-V, r²SCAN+rVV10, in a triple-zeta basis, in PySCF (1 atoms): 7 s on 8 vCPUs (Intel Xeon)."]}